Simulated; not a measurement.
{"formula": "BiMnO4", "space_group": "I4_1/a", "property": "effective masses", "method": {"name": "r²SCAN+U without spin–orbit coupling or phonons, as the bare bands' conductivity masses, averaged over each edge's carriers at 300 K", "program": "The DFT code and BoltzTraP2 26.3.1", "known_error": "We have no test on magnets, whose masses depend strongly on the functional and the U."}, "notes": ["A carrier's mass is the harmonic mean over directions.", "The distance to the next band is the least at one k-point, among the states within 0.1 eV of the edge.", "The masses are averaged over magnetic domains.", "Spin–orbit coupling on its heavy atoms can change the masses markedly.", "The moments are held in their order, which a real crystal may have lost at 300 K. Another order, even of nearly the same energy, can halve or double a heavy mass.", "These masses can depend strongly on the U, and with the same U two codes differed by a quarter in one of our tests. Real carriers in such a crystal may hop as small polarons, which are left out.", "The remaining notes are on the crystal's structure and ground state.", "In our tests on oxides, the gap in r²SCAN with a U missed measured ones by 0.5 eV on average, and was about as often too wide as too narrow.", "r²SCAN+U can choose the wrong magnetic order, or give one to a crystal that really has none."], "caution": "Some of these results are doubtful; see the notes after them.", "values": {"electron_mass_mₑ": 2.5, "electron_masses_by_direction_mₑ": {"in the ab plane": 1.9, "along c": 7.8}, "electron_density_of_states_mass_mₑ": 7.6, "effective_density_of_conduction_states_at_300_K_per_cm3": 5.2e+20, "distance_to_the_next_conduction_band_of_its_spin_eV": 0.02, "hole_mass_mₑ": 2.0, "hole_masses_by_direction_mₑ": {"in the ab plane": 2.3, "along c": 1.5}, "hole_density_of_states_mass_mₑ": 1.9, "effective_density_of_valence_states_at_300_K_per_cm3": 6.4e+19, "distance_to_the_next_valence_band_of_its_spin_eV": 0.21}, "structure": {"origin_choice": 2, "cell": {"a": 5.066, "c": 11.721}, "sites": [["Bi", "4a", 0, 0.25, 0.125], ["Mn", "4b", 0, 0.25, 0.625], ["O", "16f", 0.1369, 0.001, 0.2986]], "relaxed_in": "r²SCAN+U (U = 1.7 eV on Mn)", "starting_structure": "a calculated one from the Open Quantum Materials Database"}, "ground_state": {"method": "r²SCAN+U", "program": "dft", "energy_above_hull_meV_per_atom": 188, "magnetic_order": "antiferromagnetic"}, "notes_on_the_results": {"notes": ["The gap of these bands, 1.15 eV, is well under HSE06's, 2.14, but HSE06 can overstate the gaps of such compounds, so either may be the nearer.", "The magnetic cell is twice as large as the crystal's primitive cell. That folds the bands, so the next band can be the same one, brought from another wavevector.", "The remaining notes are on the crystal's structure and ground state.", "Another structure of this formula, one built by analogy with a form of BiVO₄, in space group I4_1/amd, lies 14 meV per atom below the crystal."]}, "run_times": {"this_property": ["r²SCAN+U single point with band energies, 5 runs (24 atoms, 128 k-points, spin-polarised): from 54 s (bands at 92 k-points) to 2.3 min (bands at 303 k-points) on 16 vCPUs (Intel Xeon), summing to 8.2 min.", "BoltzTraP2, band interpolation and Boltzmann transport (24 atoms, 16 bands, 626 irreducible k-points): 11 s on 4 vCPUs (Intel Xeon).", "Together these used 2.2 vCPU-hours."]}}